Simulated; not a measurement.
{"formula": "NaEu2AlP3", "space_group": "C2/m", "property": "Bader charges", "method": {"name": "r²SCAN, with Bader's analysis of the density", "program": "our DFT code", "known_error": "In our tests on over 100 crystals, our DFT code's and VASP's mean charges of an element differed by 0.01 e in the median, and by about 0.3 e at most, in perchlorates, where our DFT code's match a calculation with all the electrons."}, "notes": ["Sites are numbered by element in the order of the structure's list, and are given only where an element's atoms differ by 0.05 e or more.", "A Bader charge is not an oxidation state: in a salt it's usually smaller, and in an alloy it also counts how the atoms share the space.", "Our own script averages the atoms' charges, and gives any maximum of the density on a bond between two like atoms of a non-metal or metalloid to those atoms.", "Electrons between the atoms, as in an electride, count as an atom's unless the density has a maximum there.", "The remaining notes are on the crystal's structure and ground state.", "r²SCAN can make the volume of a compound of divalent Eu 5% too small.", "r²SCAN can choose the wrong magnetic order in a metal."], "caution": "The crystal's structure or ground state is in some doubt; see the notes after the results.", "values": {"mean_charges_e": {"Na": 0.81, "Eu": 1.38, "Al": 2.12, "P": -1.9}, "charges_of_unlike_sites_e": {"Eu1": 1.42, "Eu2": 1.35, "Eu3": 1.38, "P1": -1.35, "P2": -2.07, "P3": -1.5, "P4": -2.15, "P5": -2.16}, "mean_basin_volumes_Å3": {"Na": 9.3, "Eu": 20.9, "Al": 6.1, "P": 33.9}}, "structure": {"cell": {"a": 13.312, "b": 8.85, "c": 11.386, "beta": 108.67}, "sites": [["Na", "4g", 0, 0.1956, 0], ["Na", "4i", 0.0159, 0, 0.7574], ["Eu", "4e", 0.25, 0.25, 0], ["Eu", "4h", 0, 0.2539, 0.5], ["Eu", "8j", 0.1896, 0.2701, 0.3198], ["Al", "4i", 0.3378, 0, 0.2671], ["Al", "4i", 0.4705, 0, 0.1159], ["P", "4i", 0.1597, 0, 0.4946], ["P", "4i", 0.1634, 0, 0.1314], ["P", "4i", 0.329, 0, 0.4788], ["P", "4i", 0.3572, 0, 0.8995], ["P", "8j", 0.0639, 0.292, 0.7723]], "relaxed_in": "r²SCAN", "starting_structure": "a calculated one from the Materials Project"}, "ground_state": {"method": "r²SCAN", "program": "our DFT code", "energy_above_hull_meV_per_atom": 0, "magnetic_order": "ferromagnetic", "kind_of_order_is_decided_in_this_method": false}, "notes_on_the_results": {"notes": ["The remaining notes are on the crystal's structure and ground state.", "The magnetic order is undecided, since the lowest states are too close to rank with confidence.", "r²SCAN puts europium's filled 4f states too high, which often closes a gap, and then makes its magnetic order unreliable. In that functional the crystal's electrons nearly fill whole bands, so the real one may well be a semiconductor."]}, "run_times": {"this_property": ["Our DFT code, r²SCAN single point with Bader charges (28 atoms, 144 k-points, spin-polarised): 3.3 min on 16 vCPUs (AMD EPYC)."]}}